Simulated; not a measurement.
{"formula": "ScAu2", "space_group": "I4/mmm", "property": "electron–phonon coupling and superconductivity", "method": {"name": "Harmonic phonons and their coupling to the electrons by linear response in PBEsol, with spin–orbit coupling, and then the isotropic Eliashberg equations, with an assumed μ* of 0.13, the conventional value (arXiv:cond-mat/9604124), which we take at the phonons' root mean square energy", "program": "dft", "known_error": "In our tests on 11 heavy superconductors it gave 0.4 to 3.4 times the measured transition temperatures, and typically 0.8 times."}, "notes": ["The mesh of phonons stands for a supercell 13 Å wide. The electrons' smearing of 0.4 eV, with which the phonons were calculated, can hide a weak charge-density wave. For the sums over the Fermi surface, the phonons and their coupling were interpolated onto a much denser mesh.", "A transition temperature of zero means that none was found down to 0.1 K.", "It's in PBEsol since the DFT code's linear response in r²SCAN doesn't take spin–orbit coupling."], "caution": "Some of these results are doubtful; see the notes after them.", "structure": {"cell": {"a": 3.542, "c": 8.757}, "sites": [["Sc", "2a", 0, 0, 0], ["Au", "4e", 0, 0, 0.3368]], "relaxed_in": "r²SCAN", "starting_structure": "a calculated one from the Materials Project"}, "values": {"electron_phonon_coupling_lambda": 0.18, "lambda_by_the_element_that_moves": {"Sc": 0.05, "Au": 0.13}, "three_lowest_branches_share_of_lambda_percent": 47, "most_strongly_coupled_share_of_the_zone_that_gives_half_of_lambda_percent": 37, "superconducting_temperature_K": 0.0, "superconducting_temperature_at_other_mu_star_K": {"0.10": 0, "0.16": 0}, "superconducting_temperature_anisotropic_K": 0.0, "sommerfeld_coefficient_with_phonon_enhancement_mJ_per_K2_per_mol_of_formula_units": 2.9, "states_of_both_spins_at_fermi_level_per_eV_per_atom": 0.35, "plasma_energy_eV": 4.4, "root_mean_square_fermi_speed_1e6_m_per_s": 0.62, "coupling_weighted_logarithmic_mean_phonon_energy_meV": 11, "coupling_weighted_root_mean_square_phonon_energy_meV": 17, "lambda_times_mean_square_phonon_energy_meV2": 49, "phonon_energy_below_which_half_of_lambda_lies_meV": 11, "highest_phonon_energy_meV": 33}, "ground_state": {"method": "r²SCAN", "program": "dft", "energy_above_hull_meV_per_atom": 0, "magnetic_order": "none"}, "notes_on_the_results": {"notes": ["The values aren't for the structure given, but for the one to which it relaxes again in PBEsol without spin–orbit coupling, where its volume is 2.6% smaller.", "With an eighth of the points on the mesh for the Fermi surface, λ comes out 2% lower. The full mesh's density of states is within 3% of the converged one. The phonons' own mesh wasn't refined. At q = (0.5, 0, 0.5) in the reciprocal axes of the cell that is given, where a distortion would double the primitive cell, the phonons are merely interpolated, so an instability there could be missed."]}, "run_times": {"this_property": ["PBEsol single point (3 atoms, 200 k-points): 4 s on 4 vCPUs (Intel Xeon Platinum 8488C).", "PBEsol relaxation, 2 runs (3 atoms, 6 steps): 6 s (864 k-points) and 27 s (4,000 k-points) on 4 vCPUs (Intel Xeon Platinum 8488C).", "PBEsol+SOC DFPT electron–phonon coupling with its ground state, Boltzmann resistivity and Eliashberg equations (3 atoms, 864 k-points, 32-point q-mesh, 16,384-point fine k- and q-mesh): 43 min on 60 vCPUs (AMD EPYC).", "Together these used 43 vCPU-hours."]}}